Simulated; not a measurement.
{"formula": "CH10Cl3MnNO2", "space_group": "P2_1/c", "property": "Bader charges", "method": {"name": "r²SCAN+U+rVV10 (U = 1.7 eV on Mn), with Bader's analysis of the density", "program": "our DFT code", "known_error": "In our tests on over 100 crystals, our DFT code's and VASP's mean charges of an element differed by 0.01 e in the median, and by about 0.3 e at most, in perchlorates, where our DFT code's match a calculation with all the electrons."}, "notes": ["Sites are numbered by element in the order of the structure's list, and are given only where an element's atoms differ by 0.05 e or more.", "A Bader charge is not an oxidation state: in a salt it's usually smaller, and in an alloy it also counts how the atoms share the space.", "Our own script averages the atoms' charges, and gives any maximum of the density on a bond between two like atoms of a non-metal or metalloid to those atoms.", "The remaining notes are on the crystal's structure and ground state.", "In our tests on oxides of divalent Mn or Ni, the gap in r²SCAN with a U was mostly too narrow, by up to 1.8 eV.", "r²SCAN+U+rVV10 can choose the wrong magnetic order, or give one to a crystal that really has none."], "values": {"mean_charges_e": {"N": -1.13, "H": 0.41, "Mn": 1.51, "C": 0.28, "O": -1.26, "Cl": -0.76}, "charges_of_unlike_sites_e": {"H1": 0.48, "H2": 0.08, "H3": 0.06, "H4": 0.49, "H5": 0.08, "H6": 0.48, "H7": 0.62, "H8": 0.62, "H9": 0.61, "H10": 0.62}, "mean_basin_volumes_Å3": {"N": 12.8, "H": 3.6, "Mn": 10.9, "C": 9.4, "O": 17.3, "Cl": 31.0}}, "structure": {"cell": {"a": 7.688, "b": 8.988, "c": 11.375, "beta": 90.06}, "sites": [["N", "4e", 0.0673, 0.1692, 0.2907], ["H", "4e", 0.0262, 0.6218, 0.2626], ["H", "4e", 0.0845, 0.1833, 0.9337], ["H", "4e", 0.1021, 0.6597, 0.6575], ["H", "4e", 0.1449, 0.086, 0.324], ["H", "4e", 0.0909, 0.6868, 0.0598], ["H", "4e", 0.1434, 0.235, 0.2377], ["H", "4e", 0.3195, 0.0099, 0.05], ["H", "4e", 0.297, 0.6694, 0.8759], ["H", "4e", 0.3389, 0.1744, 0.0917], ["H", "4e", 0.3222, 0.5229, 0.9485], ["Mn", "4e", 0.4659, -0.0045, 0.7513], ["C", "4e", 0.0159, 0.7402, 0.6161], ["O", "4e", 0.3334, 0.0721, 0.12], ["O", "4e", 0.3178, 0.5619, 0.8682], ["Cl", "4e", 0.238, 0.0861, 0.6103], ["Cl", "4e", 0.2383, 0.602, 0.3893], ["Cl", "4e", 0.4896, 0.2533, 0.3508]], "relaxed_in": "r²SCAN+U+rVV10 (U = 1.7 eV on Mn)", "starting_structure": "a calculated one from the Materials Project"}, "ground_state": {"method": "r²SCAN+U+rVV10", "program": "our DFT code", "energy_above_hull_meV_per_atom": 24, "magnetic_order": "antiferromagnetic"}, "run_times": {"this_property": ["Our DFT code, r²SCAN+U+rVV10 single point with Bader charges (72 atoms, 60 k-points, spin-polarised): 3.4 min on 16 vCPUs (AMD EPYC)."]}}